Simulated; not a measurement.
{"formula": "Ag4AuBr5", "space_group": "R3m", "property": "orbital make-up of the electronic states", "method": {"name": "r²SCAN+rVV10, with Löwdin's projections of the states", "program": "our DFT code", "known_error": "In our tests on 61 crystals, our DFT code and VASP agreed within 0.05 eV on a centre and 1 point on a share nine times in ten, but another choice of orbitals often changes a share by 10 to 60% of itself, and typically moves a centre by 0.1 eV, or by 0.3 for an early metal's d and 0.7 for a metal's p."}, "notes": ["Our DFT code projects the states on free atoms' orbitals, made orthogonal by Löwdin's method, and our own script averages over energy, so counts and shares are approximate.", "A shell's centre is the mean energy of the middle 80% of its filled states, over all its element's atoms, and its marks are the means around their 10% and 90% points. Its count includes its share of the bonds, so a formally empty shell has one too.", "Energies are from the valence-band top, and states are counted down to −12 eV, or −17 for Br 4p. A shell may have gaps between its marks, so its centre is a mean and needn't be a level. Weight in a distant band can pull a mark far out, and the centre too.", "The shares of the highest filled and the lowest empty state are means over any states that are degenerate with them. Those within 0.3 eV can differ, since a flatter band nearby can outweigh that state.", "These states are calculated without spin–orbit coupling, which would split Au 5d and Br 4p, and could mix or swap the make-up of the band edges.", "The remaining notes are on the crystal's structure and ground state.", "The ground state's two gaps alone don't show whether spin–orbit coupling has inverted the bands.", "r²SCAN+rVV10 puts Cu's and Ag's filled d levels too high, so such a compound's gap is typically 1 to 2 eV too narrow, and can close.", "With spin–orbit coupling a gap in r²SCAN+rVV10 is usually too narrow, unless the bands are inverted, so it needn't be nearer the real one than the gap without."], "caution": "Some of these results are doubtful; see the notes after them.", "structure": {"cell": {"a": 4.483, "c": 49.907}, "sites": [["Ag", "3a", 0, 0, 0], ["Ag", "3a", 0, 0, 0.1984], ["Ag", "3a", 0, 0, 0.4003], ["Ag", "3a", 0, 0, 0.5991], ["Au", "3a", 0, 0, 0.7938], ["Br", "3a", 0, 0, 0.0553], ["Br", "3a", 0, 0, 0.2536], ["Br", "3a", 0, 0, 0.4559], ["Br", "3a", 0, 0, 0.6544], ["Br", "3a", 0, 0, 0.8524]], "relaxed_in": "r²SCAN+rVV10", "starting_structure": "a calculated one from the Alexandria database"}, "values": {"filled_shells": {"Ag 4d": {"electrons_per_atom": 9.9, "centre_eV": -2.8, "lower_mark_eV": -4.4, "upper_mark_eV": -1.3}, "Au 5d": {"electrons_per_atom": 9.8, "centre_eV": -2.65, "lower_mark_eV": -4.9, "upper_mark_eV": -1.1}, "Br 4p": {"electrons_per_atom": 5.5, "centre_eV": -3.4, "lower_mark_eV": -5.0, "upper_mark_eV": -1.0}}, "shares_within_0.3_eV_of_the_valence_band_top_percent": {"Br 4p": 48, "Au 5d": 35, "Ag 4d": 14, "the rest": 4}, "shares_within_0.3_eV_of_the_conduction_band_bottom_percent": {"Br 4p": 17, "Au 5d": 4, "Ag 4d": 2, "the rest": 77}, "shares_of_the_highest_filled_state_percent": {"Br 4p": 48, "Au 5d": 43, "Ag 4d": 7, "the rest": 1}, "shares_of_the_lowest_empty_state_percent": {"Br 4p": 8, "Ag 4d": 1, "the rest": 91}}, "ground_state": {"method": "r²SCAN+rVV10", "program": "our DFT code", "energy_above_hull_meV_per_atom": 136, "magnetic_order": "none"}, "notes_on_the_results": {"notes": ["The rest of the states lies in shells that aren't named, such as most elements' outer s, or in no orbital, as between the atoms. At the conduction-band bottom it is so large that the named shells are a poor description. Most metals' empty p shells aren't projected on, so their neighbours' counts and shares take in part of that weight."]}, "run_times": {"this_property": ["Our DFT code, r²SCAN+rVV10 single point with density of states (10 atoms, 8×8×8 k-mesh, 14×14×14 k-mesh for the density of states): 2.3 min on 16 vCPUs (Intel Xeon)."]}}